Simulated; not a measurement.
{"formula": "Ti5Sb3", "space_group": "P6_3/mcm", "property": "magnetic ground state among collinear orders", "method": {"name": "r²SCAN", "program": "dft", "known_error": "On metals with no moment on V to Ni or in an f shell in our tests, it told rightly whether a magnet has a net moment or is an antiferromagnet in 4 of 7, gave moments to 7 of 18 that have no magnetic order, and made weak magnets' moments several times too large. Its competing phases and elements may have used any of our builds. Put on one zero, their energies agreed within 0.13 meV per atom in nine of ten, but about one magnetic run in fifty ended in another state."}, "notes": ["The moments are spins alone, and a site's is that within a sphere whose radius is about 0.4 of its atom's shortest bond.", "A label such as Ti1 counts that element's sites, in the structure's order.", "The values with spin–orbit coupling rest on a further run, with no atom moved and the spins started along c. All the others leave it out.", "The polarisation is averaged over about 0.1 eV.", "r²SCAN can give a metal moments that are too large, or that the real one lacks, and can choose the wrong order."], "caution": "Some of these results are doubtful; see the notes after them.", "structure": {"cell": {"a": 8.042, "c": 5.425}, "sites": [["Ti", "4d", "1/3", "2/3", 0], ["Ti", "6g", 0.2572, 0, 0.25], ["Sb", "6g", 0.6164, 0, 0.25]], "relaxed_in": "r²SCAN", "starting_structure": "a guess, made by putting other elements into another crystal's structure, and relaxing or resizing it with learned potentials"}, "values": {"magnetic_order": "ferromagnetic", "kind_of_order_is_decided_in_this_method": true, "net_moment_μB_per_formula_unit": 1.7, "magnetisation_T": 0.13, "site_moments_μB": {"Ti1": -0.05, "Ti2": 0.49}, "spin_polarisation_at_fermi_level_percent": 28, "with_spin_orbit": {"sizes_of_spin_moments_μB": {"Ti": {"from": 0.04, "to": 0.5}}, "net_spin_moment_μB_per_formula_unit": 1.76}, "without_it_on_the_same_k_points": {"sizes_of_spin_moments_μB": {"Ti": {"from": 0.04, "to": 0.5}}, "net_spin_moment_μB_per_formula_unit": 1.76}, "list_of_orders": [{"order": "parallel spins", "energy_meV_per_magnetic_atom": 0}, {"order": "spins opposed in none of the Ti2–Ti2 pairs at 3.41 Å, none at 3.58 Å and 2/3 at 4.75 Å", "energy_meV_per_magnetic_atom": 5.9}, {"order": "spins opposed in 2/3 of the Ti2–Ti2 pairs at 3.41 Å, 2/3 at 3.58 Å and none at 4.75 Å", "energy_meV_per_magnetic_atom": 8.0}, {"order": "spins opposed in all of the Ti2–Ti2 pairs at 3.41 Å, all at 3.58 Å and none at 4.75 Å (0.5 μB on only 2/3 of the Ti)", "energy_meV_per_magnetic_atom": 10.3}]}, "ground_state": {"method": "r²SCAN", "program": "dft", "energy_above_hull_meV_per_atom": 18}, "notes_on_the_results": {"notes": ["By their coarse meshes of k-points, the list's energies can be several meV off.", "The crystal lies 18 meV per atom above another structure of this formula, a measured one (COD 1527140) in space group Pnma.", "This is the lowest state found from 11 collinear starts. The list's distances and energies, per magnetic atom, are from rougher runs with fewer k-points, on the structure relaxed from parallel spins. With the full k-points, and relaxed only where that promised a gain, the best other state lies 4.5 meV per magnetic atom higher. The list leaves out further states, from +19.1 up. The atoms that count as magnetic here are 3/5 of the Ti."]}}